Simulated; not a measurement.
{"material": "amorphous SiO₂/largely crystalline HfO₂ with an oxide layer of 75% Ce and 25% Nb", "family": "dipole layers between amorphous silica and largely crystalline hafnia", "design": {"dopant": "Nb", "codopant": "Ce", "share": 75}, "added_cations_1e14_per_cm2": {"Ce": 5.44, "Nb": 1.81}, "method": "Learned potentials made this structure. NEP89 quenched the two films, and PET-MAD relaxed them, and then, with every mass set to 25 u, melted the middle of the stack at 5000 K, held it at 3200 K for 4.5 ps, cooled it to 1400 K in 9 ps and then to 100 K, and relaxed it. r²SCAN at 500 eV (PAW, Γ point, dipole correction) then relaxed it for up to 12 steps, towards 0.12 eV/Å. Atoms tagged 0 stayed where the potentials put them, and those tagged 2 moved as one body. The undoped stacks' and crystalline oxides' values were calculated beforehand in the DFT code, with the same PAW files. A threshold shift is the vacuum step of a blank, which is the same stack with a layer of HfO₂, less this stack's.", "check_against_measurements": "This method missed its check: for six elements, differences between mean shifts were 0.32 V off, where 0.25 was allowed and predicting no change gives 0.44. That supports a large change's direction, and not its size. The other quantities are unchecked. No measured shift was compared for Ce. No measured shift was compared for Nb.", "limits": "There is no silicon channel, gate metal or fixed charge, and the layer was put at the interface by hand. The potentials have no explicit long-range electrostatics. PET-MAD's energies favour large dipoles more than r²SCAN's do, so it probably exaggerates differences between layers. The slab's free faces can set its gap. The melt's height is fixed by an assumed volume for each oxide, which the added thickness mostly repeats.", "note": "This is one small glass. Its step scatters from glass to glass by 0.6 to 1.2 V, depending on the layer, so only the mean of many is a prediction. A state's shares are as the DFT code divides it among the atoms, and another division would give other shares.", "zero_of_the_shifts": "The blank only adds HfO₂ to HfO₂, which should shift nothing, yet its vacuum step lies 0.26 ± 0.05 V from that of the stack with no layer, for an unknown cause. So the zero of these shifts is unsure by about that much, and those from the blank were mostly more negative than the measured ones.", "threshold_shift_of_all_cells_V": {"mean": -0.548, "standard_error": 0.058, "cells": 121, "mean_from_the_stack_with_no_layer": -0.285}, "r2SCAN": {"vacuum_step_hafnia_less_silica_eV": 0.231, "slab_gap_eV": 0.343, "highest_filled_state_shares": {"Si": 0.0, "O": 0.95, "Hf": 0.04, "Ce": 0.0, "Nb": 0.0}, "lowest_empty_state_shares": {"Si": 0.0, "O": 0.04, "Hf": 0.0, "Ce": 0.96, "Nb": 0.0}, "threshold_shift_V": -1.757, "largest_force_left_eV_per_angstrom": 0.116, "dopants": {"Ce": {"effective_coordination_number": 4.42, "oxygen_bond_angstrom": 2.197, "share_of_its_oxygens_on_Si": 0.43, "share_of_its_oxygens_on_Hf": 0.5}, "Nb": {"effective_coordination_number": 4.95, "oxygen_bond_angstrom": 1.954, "share_of_its_oxygens_on_Si": 0.08, "share_of_its_oxygens_on_Hf": 0.83}}, "Si_O_Si_bridges": 40, "oxygens_on_one_Si": 16, "O_O_bonds": 0}, "structure_from_the_learned_potentials": {"cell_angstrom": [10.5, 10.5, 30.0], "elements": "Si Si O O Si O Si O Si Si O O O O O O Si O O Si O O Si O O O O O Si O O O O Si O O Si Si O O Si O Si Si O O Si Si O O O O O O Si O O O O O O O Si O O Si O Si Si O O Si O O O Hf Hf O Hf Hf O Hf Hf O O O O O O Hf O O O O O O O O O Hf Hf O O O Hf Hf O O O Hf O O O O Hf O Hf O O Hf Hf O Hf Hf Hf Hf O O O O O Hf O Hf O O O O O Hf O O O Hf O O Ce O O Ce O O Ce O Ce O O O Ce O O O O O Nb O Ce Nb O", "tags": "1010111100011110001000011011000000011001111000111010100111000110000100011122122211121221221112212221211211121222212111221211212111222211212111221111111111111111111111111", "positions_angstrom": [[0.959, 3.733, 12.001], [3.743, 7.962, 6.38], [7.045, 5.816, 14.285], [6.683, 7.696, 8.275], [8.603, 5.81, 14.778], [9.494, 7.139, 10.833], [1.118, 10.468, 12.412], [2.718, 5.624, 9.446], [7.82, 4.75, 7.433], [2.595, 2.684, 7.709], [5.491, 1.182, 6.546], [1.08, 0.663, 10.907], [9.497, 6.522, 13.569], [7.812, 9.04, 12.9], [5.631, 9.942, 10.757], [7.615, 5.301, 8.951], [2.109, 6.927, 8.689], [10.08, 1.79, 8.545], [6.453, 6.889, 10.68], [6.416, 6.373, 9.159], [4.412, 10.348, 8.508], [3.906, 3.559, 8.028], [4.159, 0.345, 6.972], [10.083, 10.405, 12.898], [10.366, 2.053, 15.711], [9.396, 4.462, 7.269], [5.113, 3.069, 12.795], [4.193, 1.565, 10.72], [6.806, 7.455, 6.663], [1.114, 6.364, 7.557], [6.284, 1.548, 9.042], [2.072, 2.208, 9.145], [2.573, 7.153, 5.527], [4.028, 4.717, 9.149], [5.128, 5.672, 8.496], [0.146, 3.035, 10.773], [10.207, 8.225, 9.792], [6.64, 1.864, 7.477], [7.368, 5.939, 6.407], [2.546, 3.388, 11.862], [3.08, 0.262, 14.656], [0.548, 5.298, 11.832], [9.572, 5.96, 12.03], [9.496, 8.738, 6.735], [3.752, 9.564, 6.08], [1.523, 3.654, 7.036], [8.82, 10.0, 13.847], [0.652, 1.825, 9.839], [4.644, 4.127, 10.526], [0.493, 5.216, 5.34], [9.378, 9.15, 15.066], [6.892, 3.44, 7.2], [4.4, 10.394, 13.731], [9.544, 8.254, 8.296], [1.056, 6.641, 5.965], [1.981, 9.082, 12.279], [1.286, 7.892, 9.691], [0.544, 10.019, 17.21], [3.296, 7.754, 7.944], [2.926, 1.389, 6.818], [8.011, 1.134, 7.08], [1.939, 0.769, 13.604], [4.074, 2.947, 11.567], [10.473, 7.84, 5.782], [5.292, 7.533, 6.047], [9.605, 1.288, 7.051], [10.063, 10.273, 6.67], [5.116, 0.622, 9.778], [0.107, 3.94, 6.332], [7.954, 8.522, 6.193], [10.096, 2.412, 5.943], [10.474, 3.453, 14.958], [1.011, 4.393, 15.785], [5.916, 5.711, 20.999], [1.862, 4.128, 22.843], [8.581, 0.627, 24.225], [10.336, 1.387, 17.573], [4.58, 7.633, 22.65], [3.334, 0.629, 24.235], [5.995, 2.379, 23.125], [10.308, 3.543, 18.338], [8.647, 0.56, 20.782], [10.244, 8.353, 16.676], [9.832, 4.131, 22.639], [7.123, 4.744, 18.147], [9.831, 0.63, 22.643], [4.63, 2.383, 24.601], [8.62, 9.16, 20.698], [4.58, 0.633, 22.647], [0.748, 5.879, 23.125], [3.414, 5.522, 16.96], [2.738, 9.528, 15.667], [5.77, 6.523, 16.866], [9.829, 7.63, 22.64], [1.861, 7.631, 22.845], [8.523, 3.091, 20.472], [9.879, 2.382, 24.599], [7.439, 9.38, 24.649], [7.438, 5.875, 24.654], [1.636, 0.64, 20.328], [5.995, 9.379, 23.127], [3.391, 6.193, 20.348], [5.872, 2.59, 21.02], [2.188, 2.38, 24.66], [7.487, 6.872, 17.946], [6.89, 4.23, 20.1], [5.599, 9.467, 21.085], [2.189, 9.38, 24.66], [7.002, 0.632, 19.657], [3.333, 7.63, 24.237], [7.11, 0.629, 22.833], [4.58, 4.137, 22.649], [1.86, 0.63, 22.847], [10.135, 0.781, 19.562], [0.748, 2.379, 23.128], [3.612, 1.301, 15.804], [5.333, 4.613, 17.154], [4.135, 7.546, 14.623], [9.88, 9.376, 24.599], [8.584, 7.626, 24.226], [10.352, 3.946, 20.368], [7.437, 2.377, 24.648], [4.961, 0.789, 20.34], [9.876, 7.599, 20.379], [0.747, 9.379, 23.128], [3.231, 0.008, 17.546], [7.111, 4.129, 22.835], [8.264, 5.025, 11.853], [4.908, 3.958, 19.039], [0.314, 5.852, 21.016], [7.107, 7.627, 22.841], [3.333, 4.129, 24.236], [9.879, 5.877, 24.596], [8.583, 4.127, 24.224], [6.188, 10.19, 16.219], [1.888, 1.271, 18.361], [4.63, 5.88, 24.611], [3.67, 8.452, 17.795], [2.187, 5.88, 24.656], [3.658, 4.077, 20.574], [8.448, 8.706, 17.665], [9.536, 9.577, 10.34], [4.632, 9.382, 24.606], [5.993, 5.877, 23.132], [0.467, 3.219, 13.428], [7.868, 0.797, 14.128], [4.005, 8.401, 12.624], [3.288, 10.027, 19.829], [8.832, 6.538, 16.228], [1.203, 5.217, 17.684], [6.284, 8.358, 18.727], [5.004, 0.616, 18.265], [6.194, 5.178, 12.48], [0.133, 7.246, 18.497], [4.538, 7.79, 20.209], [0.758, 2.372, 21.12], [0.818, 9.357, 21.024], [8.356, 6.326, 19.756], [5.975, 1.414, 14.876], [3.303, 2.043, 20.648], [1.509, 7.214, 16.227], [9.049, 4.247, 14.883], [1.935, 4.253, 19.558], [4.466, 6.454, 12.29], [3.394, 7.372, 16.293], [5.841, 3.233, 15.837], [7.563, 8.93, 10.899], [7.006, 10.127, 17.889], [8.373, 0.834, 17.431]]}, "structure_after_r2SCAN": {"cell_angstrom": [10.5, 10.5, 30.0], "elements": "Si Si O O Si O Si O Si Si O O O O O O Si O O Si O O Si O O O O O Si O O O O Si O O Si Si O O Si O Si Si O O Si Si O O O O O O Si O O O O O O O Si O O Si O Si Si O O Si O O O Hf Hf O Hf Hf O Hf Hf O O O O O O Hf O O O O O O O O O Hf Hf O O O Hf Hf O O O Hf O O O O Hf O Hf O O Hf Hf O Hf Hf Hf Hf O O O O O Hf O Hf O O O O O Hf O O O Hf O O Ce O O Ce O O Ce O Ce O O O Ce O O O O O Nb O Ce Nb O", "tags": "1010111100011110001000011011000000011001111000111010100111000110000100011122122211121221221112212221211211121222212111221211212111222211212111221111111111111111111111111", "positions_angstrom": [[0.87, 3.852, 11.951], [3.743, 7.962, 6.38], [6.887, 6.265, 14.172], [6.683, 7.696, 8.275], [8.431, 6.137, 14.704], [9.435, 7.176, 10.798], [0.746, 10.595, 12.397], [2.715, 5.626, 9.446], [7.82, 4.75, 7.433], [2.595, 2.684, 7.709], [5.491, 1.182, 6.546], [0.909, 0.783, 10.91], [9.397, 6.785, 13.51], [7.489, 9.285, 13.005], [5.668, 9.973, 10.73], [7.615, 5.301, 8.951], [2.109, 6.927, 8.689], [10.08, 1.79, 8.545], [6.432, 6.9, 10.67], [6.416, 6.373, 9.159], [4.412, 10.348, 8.508], [3.906, 3.559, 8.028], [4.159, 0.345, 6.972], [9.659, 10.676, 12.739], [9.96, 2.313, 15.573], [9.396, 4.462, 7.269], [4.978, 3.114, 12.812], [4.167, 1.582, 10.71], [6.806, 7.455, 6.663], [1.114, 6.364, 7.557], [6.284, 1.548, 9.042], [2.072, 2.208, 9.145], [2.573, 7.153, 5.527], [4.028, 4.717, 9.149], [5.128, 5.672, 8.496], [0.141, 3.232, 10.634], [10.185, 8.243, 9.786], [6.64, 1.864, 7.477], [7.368, 5.939, 6.407], [2.451, 3.418, 11.872], [2.725, 0.466, 14.575], [0.517, 5.443, 11.854], [9.515, 6.062, 12.041], [9.496, 8.738, 6.735], [3.752, 9.564, 6.08], [1.523, 3.654, 7.036], [8.47, 10.384, 13.837], [0.617, 1.93, 9.816], [4.59, 4.144, 10.549], [0.493, 5.216, 5.34], [9.128, 9.606, 15.044], [6.892, 3.44, 7.2], [3.999, 10.571, 13.61], [9.544, 8.254, 8.296], [1.056, 6.641, 5.965], [1.55, 9.173, 12.322], [1.273, 7.899, 9.685], [0.315, 10.438, 17.23], [3.296, 7.754, 7.944], [2.926, 1.389, 6.818], [8.011, 1.134, 7.08], [1.517, 0.91, 13.586], [3.982, 2.965, 11.561], [10.473, 7.84, 5.782], [5.292, 7.533, 6.047], [9.605, 1.288, 7.051], [10.063, 10.273, 6.67], [5.113, 0.642, 9.774], [0.107, 3.94, 6.332], [7.954, 8.522, 6.193], [10.096, 2.412, 5.943], [10.16, 3.69, 14.807], [0.684, 4.661, 15.594], [5.441, 6.277, 20.83], [1.301, 4.659, 22.689], [8.02, 1.158, 24.07], [9.886, 1.863, 17.498], [4.019, 8.164, 22.495], [2.774, 1.16, 24.08], [5.435, 2.91, 22.97], [9.752, 3.945, 18.155], [8.086, 1.094, 20.656], [9.927, 8.8, 16.683], [9.271, 4.662, 22.484], [6.553, 5.206, 18.04], [9.27, 1.161, 22.488], [4.07, 2.913, 24.446], [8.077, 9.7, 20.508], [4.02, 1.164, 22.492], [0.187, 6.41, 22.97], [2.869, 5.864, 16.927], [2.408, 9.764, 15.625], [5.15, 6.958, 16.729], [9.269, 8.161, 22.485], [1.3, 8.162, 22.69], [7.962, 3.597, 20.31], [9.318, 2.913, 24.444], [6.878, 9.911, 24.494], [6.877, 6.406, 24.499], [1.092, 1.173, 20.216], [5.435, 9.91, 22.972], [2.838, 6.646, 20.348], [5.33, 3.055, 20.876], [1.627, 2.91, 24.506], [7.028, 7.297, 17.792], [6.29, 4.684, 20.004], [5.045, 9.982, 20.914], [1.628, 9.911, 24.505], [6.464, 1.145, 19.477], [2.772, 8.16, 24.082], [6.549, 1.16, 22.679], [4.02, 4.668, 22.495], [1.3, 1.16, 22.692], [9.608, 1.279, 19.456], [0.187, 2.91, 22.974], [3.203, 1.58, 15.654], [4.788, 5.02, 17.065], [3.638, 7.759, 14.504], [9.319, 9.906, 24.445], [8.024, 8.156, 24.071], [9.771, 4.494, 20.233], [6.876, 2.908, 24.493], [4.409, 1.272, 20.166], [9.398, 8.154, 20.26], [0.186, 9.909, 22.973], [2.616, 0.381, 17.491], [6.55, 4.66, 22.68], [8.2, 5.133, 11.906], [4.32, 4.439, 18.956], [-0.236, 6.382, 20.888], [6.546, 8.158, 22.686], [2.772, 4.66, 24.081], [9.318, 6.407, 24.442], [8.023, 4.657, 24.069], [5.782, 10.532, 16.108], [1.404, 1.851, 18.253], [4.069, 6.411, 24.456], [3.153, 8.793, 17.803], [1.626, 6.411, 24.501], [3.013, 4.568, 20.465], [8.042, 9.082, 17.532], [9.491, 9.586, 10.326], [4.071, 9.913, 24.451], [5.432, 6.408, 22.978], [0.185, 3.35, 13.3], [7.497, 1.159, 14.038], [3.635, 8.538, 12.62], [2.705, 10.528, 19.676], [8.612, 6.837, 16.167], [0.632, 5.616, 17.482], [5.846, 8.772, 18.564], [4.472, 0.961, 18.109], [6.084, 5.302, 12.513], [-0.227, 7.723, 18.437], [4.018, 8.236, 20.106], [0.19, 2.93, 20.964], [0.27, 9.853, 20.869], [7.928, 6.834, 19.52], [5.563, 1.76, 14.856], [2.746, 2.53, 20.534], [1.097, 7.561, 16.159], [8.748, 4.536, 14.734], [1.321, 4.78, 19.406], [4.451, 6.628, 12.286], [3.007, 7.716, 16.289], [5.34, 3.681, 15.708], [7.556, 8.928, 11.048], [6.55, 10.513, 17.82], [7.943, 1.189, 17.313]]}, "run_times": ["melt and quench of 2 cells with the learned potential PET-MAD, 64 runs (169 atoms): 2,095 to 5,695 s each on 4 vCPUs (AMD EPYC, Intel Xeon).", "r²SCAN relaxation, 127 runs (169 atoms): 546 to 6,864 s each on 16 vCPUs (AMD EPYC, Intel Xeon).", "HSE06 single point, 4 runs (169 atoms): 672 to 1,962 s each on 16 vCPUs (AMD EPYC, Intel Xeon).", "r²SCAN relaxation, with no result as it passed its time limit: 21,604 s on 16 vCPUs (Intel Xeon)."]}